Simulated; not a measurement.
{"step": "HN(CH3)2* → N(CH3)2* + H*", "face": "Mo(110)", "about": "Part of a network of reactions for the thermal atomic layer deposition of Mo on itself. The slab was cut from the crystal at rev-vdW-DF2's lattice (a = 3.149 Å), and is 6.7 Å thick, with its lowest 50% of atoms held. In rev-vdW-DF2's tests of this slab with Cl, CO and an adatom, a finer k-mesh than the energies' moved an energy of adsorption by up to 0.03 eV (1.5%), a wider cell (where the site was the same) by 0.02 eV (0.8%), and more held layers by 0.02 eV (0.9%), where the percentages are of those energies' mean size. ", "method": "Plane-wave PAW DFT in our DFT code. rev-vdW-DF2 made the structures and vibrations, from starts that learned potentials proposed, and r²SCAN+rVV10, optB88-vdW and RPBE are single points on those structures. optB88-vdW is close kin to rev-vdW-DF2, so their agreement shows little, and RPBE has no dispersion, so it binds large fragments too weakly. A star marks what is adsorbed. Each fragment is alone in its cell on a clean face, where a film that grows is crowded and rough. Energies are electronic, with no zero-point energy unless they say so. The slab is Mo64, with its lowest 32 atoms held, in a cell of 1.12 nm² by 25 Å, with a dipole correction. Its k-mesh is 2×2 shifted for structures and 3×3 for energies, which are extrapolated from a Gaussian smearing of 0.2 eV. Each energy had a search for lower electronic states. rev-vdW-DF2's also tested for a magnet, and the other methods have spin only where it found one. Wavenumbers are with the slab held still, so by the reduced mass the stretch of a bond to one of its atoms is too low, by up to about half where that atom is much the lighter. Reactants and products are each at their lowest found, and apart, from runs that aren't among those timed here. Free molecules and solids were relaxed in rev-vdW-DF2 too, in cells and meshes of their own, and each method has one cutoff for them and the slab. Atoms count as bonded within 1.22 times the sum of their covalent radii plus 0.1 Å, and hollows of different stacking aren't told apart.", "search": "The learned potential PET-MAD began 18 scans and 40 guesses with the bonds half made, and refined the lowest, which it also tried at 24 other places. DFT tried 3 of the lowest paths, and a lower one may exist. Moves between sites and conformers are taken to be faster than the step. One calculator jumped between all these structures, which is the likely cause of any warning on its trajectory's energy.", "known_errors": ["Against 15 barriers of small molecules on Ru, Rh, Ir and NiAl, derived from measurements (three are those of functionals that match molecular beams, one of them RPBE), the mean absolute error was 0.41 eV (46% of the mean size) in rev-vdW-DF2, 0.50 (55%) in r²SCAN+rVV10, 0.35 (39%) in optB88-vdW and 0.16 (18%) in RPBE. On average rev-vdW-DF2 put the 7 from the gas 0.56 eV (77%) too low, the 5 splittings on the surface 0.29 eV (31%) too low and the 3 recombinations 0.28 eV (22%) too high. In rev-vdW-DF2, 29 differences between them of over 0.2 eV (0.87 on average) were 58% off, and 86% had the right sign. So rev-vdW-DF2 missed our pass mark (0.2 eV and 25%, with differences under 50% off and 85% right in sign). RPBE met it. Trends between faces are barely tested. No measured case had a halogen, a precursor or a large ligand, or was on Mo or a silicide.", "A random 162 steps were searched again on PET-MAD alone, about three times as hard and from another seed. In rev-vdW-DF2 its top was over 0.1 eV lower (about 14% of a typical barrier) in 24, and that much higher in 11. Only 10 of the lower ones were converged saddles that lead to the products, and those were at most 0.5 eV lower.", "As a test of the program alone, VASP made r²SCAN+rVV10 single points on the same structures for 1099 steps of smaller fragments without spin. Its barriers differed from our DFT code's by a mean 0.004 eV (0.6% of their mean size), and by at most 0.03."], "outcome": "The top is a saddle that was converged on DFT's forces, with a negative curvature along its mode. DFT relaxations from its two sides gave the structures before and after it. Those could stop at 0.05 eV/Å, so either may be a shelf and no true minimum.", "top_above_the_reactants_eV": {"rev-vdW-DF2": 0.83, "r²SCAN+rVV10": 0.85, "optB88-vdW": 0.89, "RPBE": 1.05, "range": "0.22 eV, 24% of their mean size (0.06 eV without RPBE)"}, "top_above_the_free_molecule_eV": {"rev-vdW-DF2": -0.48, "r²SCAN+rVV10": -0.59, "optB88-vdW": -0.46, "RPBE": 0.57, "range": "1.16 eV, 221% of their mean size (0.13 eV without RPBE)", "signs": "differ, but only by RPBE's"}, "reaction_energy_eV": {"rev-vdW-DF2": -0.75, "r²SCAN+rVV10": -0.82, "optB88-vdW": -0.72, "RPBE": -0.48, "range": "0.34 eV, 49% of their mean size (0.10 eV without RPBE)", "signs": "agree"}, "rates": {"about": "By transition-state theory, at kT/h over the highest in free energy of the top and the two sides, with no tunnelling, diffusion or count of equivalent paths. Where two fragments meet, a constant is per site, and is to be multiplied by both coverages. The adsorbate's atoms vibrate harmonically on a rigid slab, with imaginary modes and those under 50 cm⁻¹ raised to that, which understates the entropy of what is loosely bound.", "°C": [200, 300, 400], "forward": {"rev-vdW-DF2_zero_point_change_to_the_top_eV": -0.22, "rev-vdW-DF2_prefactor_over_the_top_at_300_°C_per_s": "3.5e+12", "log10_rate_constant_per_s": {"rev-vdW-DF2": [6.0, 7.2, 8.0], "r²SCAN+rVV10": [5.7, 7.0, 7.9], "optB88-vdW": [5.3, 6.6, 7.6], "RPBE": [3.6, 5.2, 6.3], "range": [2.4, 2.0, 1.7], "range_without_RPBE": [0.7, 0.6, 0.4]}}, "backward": {"rev-vdW-DF2_zero_point_change_to_the_top_eV": -0.01, "rev-vdW-DF2_prefactor_over_the_top_at_300_°C_per_s": "1.7e+13", "log10_rate_constant_per_s": {"rev-vdW-DF2": [-3.5, -0.5, 1.6], "r²SCAN+rVV10": [-4.5, -1.4, 0.8], "optB88-vdW": [-3.8, -0.8, 1.3], "RPBE": [-3.0, -0.1, 1.9], "range": [1.5, 1.3, 1.1], "range_without_RPBE": [1.0, 0.9, 0.8]}}, "from_the_gas": {"about": "Of an ideal gas that is trapped at every collision, and then either leaves or takes this step, on 15 sites a nm².", "collisions_per_site_and_s_at_10_Pa": [12000.0, 11000.0, 10000.0], "log10_chance_per_collision": {"rev-vdW-DF2": [0.0, 0.0, -0.1], "r²SCAN+rVV10": [0.0, 0.0, 0.0], "optB88-vdW": [0.0, 0.0, -0.2], "RPBE": [-9.0, -8.1, -7.4], "range": [9.0, 8.1, 7.4], "range_without_RPBE": [0.0, 0.0, 0.2]}}}, "in_rev-vdW-DF2": {"apart": {"HN(CH3)2*": "N to 1 Mo", "N(CH3)2*": "N to 2 Mo", "H*": "H to 3 Mo"}, "along_the_path": {"before": {"eV_against_the_top_on_the_structures_mesh": -0.76, "parting_N5–H6_Å": 1.03, "bonded": "N to 1 Mo"}, "top": {"eV_against_the_top_on_the_structures_mesh": 0.0, "parting_N5–H6_Å": 1.37, "bonded": "N to 2 Mo; H to 1 Mo"}, "after": {"eV_against_the_top_on_the_structures_mesh": -1.58, "parting_N5–H6_Å": 2.92, "bonded": "N to 2 Mo; H to 3 Mo"}}, "at_the_top": {"bonds_to_the_slab_Å": {"N5–Mo(s)": [2.27, 2.46], "H6–Mo(s)": [1.87]}, "own_bonds_Å": {"C1–N5": 1.49, "N5–C7": 1.48}, "bader_charge_e": -0.35, "bader_charges_e": {"C1": 0.29, "N5": -1.0, "C7": 0.29}, "work_function_eV": {"clean": 4.84, "with_it": 4.09}, "d_band_centre_of_the_bonded_atoms_when_clean_eV": -0.21, "largest_move_of_a_slab_atom_Å": 0.13, "wavenumbers_cm-1": "1252i 79 112 125 171 195 250 261 378 483 746 859 982 1058 1078 1104 1160 1346 1375 1391 1410 1417 1441 1621 2794 2889 2913 2955 2983 3012", "structure_Å": "C1 0.00 0.00 2.80; H2 -0.66 0.16 3.67; H3 -0.02 0.95 2.22; H4 1.03 -0.17 3.13; N5 -0.47 -1.16 1.99; H6 -1.63 -0.51 1.66; C7 -0.71 -2.27 2.93; H8 0.21 -2.49 3.49; H9 -1.51 -2.00 3.64; H10 -1.02 -3.18 2.39; Mo(s) 0.78 -1.50 0.12; Mo(s) -1.93 -1.38 0.03"}}, "notes": ["No barrier was sought between the gas and its adsorbed state."], "run_times": ["a search for a fragment's poses with the learned potential PET-MAD (74 atoms): 162 s on 16 vCPUs (AMD EPYC).", "a search for a step's saddles with the learned potential PET-MAD (74 atoms): 678 s on 16 vCPUs (AMD EPYC).", "rev-vdW-DF2 search for a saddle and its ends in our DFT code, with the learned potential PET-MAD choosing the steps (74 atoms): 925 s on 16 vCPUs (AMD EPYC).", "rev-vdW-DF2 relaxation of a slab in our DFT code (64 atoms): 29 s on 16 vCPUs (AMD EPYC).", "rev-vdW-DF2 single point on a slab in our DFT code, with a search for lower electronic states, 3 runs (64 to 74 atoms): 20 to 332 s each on 16 vCPUs (AMD EPYC).", "r²SCAN+rVV10 single point on a slab in our DFT code, with a search for lower electronic states, 2 runs (64 to 74 atoms): 142 to 166 s each on 16 vCPUs (AMD EPYC).", "optB88-vdW single point on a slab in our DFT code, with a search for lower electronic states, 2 runs (64 to 74 atoms): 41 to 47 s each on 16 vCPUs (AMD EPYC).", "RPBE single point on a slab in our DFT code, with a search for lower electronic states, 2 runs (64 to 74 atoms): 43 to 45 s each on 16 vCPUs (AMD EPYC).", "rev-vdW-DF2 force constants of an adsorbate by finite differences in our DFT code, 2 runs (74 atoms): 361 to 383 s each on 16 vCPUs (AMD EPYC)."]}